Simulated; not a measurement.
{"formula": "MgPd9Sn2", "space_group": "P4/mmm", "property": "optical response and colour of a metal", "method": {"name": "r²SCAN", "program": "dft", "known_error": "In our tests on 21 metals, its reflectance near 633 nm missed the measured one by 4 percentage points in the median, but by 19 to 28 in copper, TiN and AuAl₂, and in an earlier test by 38 in VN."}, "notes": ["The spectrum is that of independent particles, without local fields or spin–orbit coupling. The free electrons' damping isn't calculated, but taken as 0.1 eV. The transitions between bands are smeared by 0.1 eV, and their lifetimes, which would smooth peaks and dips, are left out.", "A reflectance is a flat surface's at normal incidence, and the colour is that of its mirror reflection in daylight. They and ε are means over polarisations. The film is free-standing and has that mean ε, and the sunlight is AM1.5G. The sphere is far smaller than the wavelength, and a value for a range is a mean over photon energy.", "The lowest plasmon is taken as the first energy at which ε₁ rises through zero with an ε₂ under 2, or under 5 if that zero is sharp."], "values": {"unscreened_plasma_energy_of_free_electrons_eV": 3.75, "least_unscreened_plasma_energy_over_polarisations_eV": 3.59, "polarisation_of_plasmon_and_onset": "none, as they are those of the mean ε", "lowest_plasmon_eV": null, "interband_onset_eV": null, "reflectance_percent": {"450 nm": 63, "550 nm": 65, "633 nm": 65, "650 nm": 65}, "permittivity_at_633_nm": {"ε1": -7.8, "ε2": 30}, "interband_ε2": {"0.5 eV": 62, "0.75 eV": 53, "1 eV": 31, "1.25 eV": 36, "1.5 eV": 40, "2 eV": 29, "3 eV": 11, "5 eV": 5.8}, "plasmonic_quality_−ε1/ε2_at_633_nm": 0.26, "colour_CIELAB": {"L*": 84, "a*": -1, "b*": 2, "C*": 2}, "sunlight_absorbed_by_an_opaque_piece_percent": 36, "daylight_through_a_10_nm_film_percent": 17, "width_of_hyperbolic_range_eV": 0.0, "absorption_of_a_small_sphere_in_water_um2_per_um3": {"400 to 700 nm": 14, "700 to 1350 nm": 3.7}, "mean_interband_ε2_from_800_to_2500_nm": 43}, "structure": {"cell": {"a": 3.993, "c": 11.86}, "sites": [["Mg", "1a", 0, 0, 0], ["Pd", "1c", 0.5, 0.5, 0], ["Pd", "2e", 0, 0.5, 0.5], ["Pd", "2h", 0.5, 0.5, 0.3328], ["Pd", "4i", 0, 0.5, 0.1644], ["Sn", "2g", 0, 0, 0.3297]], "relaxed_in": "r²SCAN", "starting_structure": "a calculated one from the Alexandria database"}, "ground_state": {"method": "r²SCAN", "program": "dft", "energy_above_hull_meV_per_atom": 11, "magnetic_order": "none"}, "notes_on_the_results": {"notes": ["The free electrons' plasma energy is 3.75 eV (3.8 across c and 3.6 along c). The mean ε₁ first rises through zero at 0.97 eV, but with an ε₂ of 33 that is too damped to count as a plasmon. The mean ε has no plasmon up to 24 eV.", "Up to 8 eV, the mean ε₂ of the transitions between bands has a local peak of 44 at 1.4 eV. It is already over 1 at 0.3 eV, the lowest energy that is looked at, so no onset is given.", "The absorption of a small sphere of it in water has no strong, clear peak between 0.5 and 5 eV, but rises to 83 μm² per μm³ by 5 eV. The sphere's plasmon needs ε₁ near −3.5 and a small ε₂.", "From 0.89 eV to 1.25 eV, ε₁ is negative for one polarisation and positive for another, and that is the widest of several such stretches. But to count as hyperbolic it has to be larger in size than ε₂ in both, and no such range is 0.05 eV wide. Within that stretch it comes nearest at 0.98 eV, where ε is 7.4 + 28i across c and −11 + 41i along c."]}, "run_times": {"this_property": ["r²SCAN single point with independent-particle optics (12 atoms, 324 k-points, 162-point k-mesh for the optics, 205 bands, k·p interpolation between the k-points): 3.2 min on 4 vCPUs (AMD EPYC)."]}}